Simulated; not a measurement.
{"formula": "Hf3ZrAu2", "space_group": "P4mm", "property": "orbital make-up of the electronic states", "method": {"name": "r²SCAN, with Löwdin's projections of the states", "program": "our DFT code", "known_error": "In our tests on 61 crystals, our DFT code and VASP agreed within 0.05 eV on a centre and 1 point on a share nine times in ten, but another choice of orbitals often changes a share by 10 to 60% of itself, and typically moves a centre by 0.1 eV, or by 0.3 for an early metal's d and 0.7 for a metal's p."}, "notes": ["Our DFT code projects the states on free atoms' orbitals, made orthogonal by Löwdin's method, and our own script averages over energy, so counts and shares are approximate.", "A shell's centre is the mean energy of the middle 80% of its filled states, over all its element's atoms, and its marks are the means around their 10% and 90% points. Its count includes its share of the bonds, so a formally empty shell has one too.", "Energies are from the Fermi level, and states are counted down to −12 eV, or −17 for Hf 5d and Zr 4d. A shell may have gaps between its marks, so its centre is a mean and needn't be a level. Weight in a distant band can pull a mark far out, and the centre too.", "Densities of states are of both spins, and are converged to about 5%, except beside narrow peaks and in dips. Those at the Fermi level are averaged over about 0.1 eV, so beside a steep edge they take in its tail.", "The rest of the states lies in shells that aren't named, such as most elements' outer s, or in no orbital, as between the atoms. Most metals' empty p shells aren't projected on, so their neighbours' counts and shares take in part of that weight.", "These states are calculated without spin–orbit coupling, which would split Au 5d and Hf 5d."], "structure": {"cell": {"a": 3.244, "c": 11.699}, "sites": [["Hf", "1a", 0, 0, 0], ["Hf", "1a", 0, 0, 0.3208], ["Hf", "1b", 0.5, 0.5, 0.4958], ["Zr", "1b", 0.5, 0.5, 0.8207], ["Au", "1a", 0, 0, 0.6504], ["Au", "1b", 0.5, 0.5, 0.1587]], "relaxed_in": "r²SCAN", "starting_structure": "a calculated one from the Open Quantum Materials Database"}, "values": {"filled_shells": {"Hf 5d": {"electrons_per_atom": 3.0, "centre_eV": -1.96, "lower_mark_eV": -5.5, "upper_mark_eV": -0.5}, "Zr 4d": {"electrons_per_atom": 3.1, "centre_eV": -1.66, "lower_mark_eV": -4.8, "upper_mark_eV": -0.5}, "Au 5d": {"electrons_per_atom": 9.5, "centre_eV": -5.36, "lower_mark_eV": -6.1, "upper_mark_eV": -3.8}}, "states_at_the_fermi_level_per_eV_per_atom": 0.33, "mean_states_per_eV_per_atom_in_ranges_from_the_fermi_level": {"−1.5 to 0 eV": 0.91, "−0.3 to 0 eV": 0.42, "0 to 0.3 eV": 0.27, "0 to 1.5 eV": 0.77}, "shares_at_the_fermi_level_percent": {"Hf 5d": 41, "Zr 4d": 16, "Au 5d": 5, "the rest": 39}, "states_at_the_fermi_level_per_eV_per_atom_of_its_element": {"Hf 5d": 0.27, "Zr 4d": 0.32, "Au 5d": 0.045}}, "ground_state": {"method": "r²SCAN", "program": "our DFT code", "energy_above_hull_meV_per_atom": 1, "magnetic_order": "none"}, "notes_on_the_results": {"notes": ["Within 1.5 eV of the Fermi level the density of states, per eV and atom and averaged over about 0.1 eV, is highest (1.34) at +0.65 eV. Within 1.5 eV of the Fermi level it is lowest (0.26) at +0.15 eV."]}, "run_times": {"this_property": ["Our DFT code, r²SCAN single point with density of states (6 atoms, 363 k-points, 2,400-point k-mesh for the density of states): 1.9 min on 4 vCPUs (AMD EPYC)."]}}